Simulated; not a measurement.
{"property": "XPS core-level shifts at a defect", "host": "β-Ga₂O₃", "formula": "Ga2O3", "space_group": "C2/m", "defect": "Au on a site of Ga", "symbol": "Au_Ga(+2)", "charge": 2, "series": ["Core-level shifts of the host's atoms around a guest on a site of Ga in β-Ga₂O₃"], "method": "Every value is calculated by DFT, and not measured, in the plane-wave PAW program VASP 6.6.1. The cell has 170 sites, on a lattice from r²SCAN in our DFT code, with one mean-value k-point, a cutoff of 410 eV, a finer grid for the density than usual and the PAW files Au, Ga_d_GW and O. The start is the lowest state of this charge in an earlier search of many sites, shapes and spins, in r²SCAN and HSE06. Its relaxation is in the meta-GGA r²SCAN, as a closed shell. That state's bonds, charges and core levels are used to choose at most three atoms, within 5.5 Å of the defect. On that structure, r²SCAN, the screened hybrid HSE06 and the GGA PBEsol give each one's binding energy as the difference of two total energies (ΔSCF), without and with a whole core hole. Its electron leaves the cell, the valence electrons relax, and the atoms and the other core electrons are held. The hole has no spin, and there is no spin–orbit coupling. Such an energy holds a constant of the PAW file, so only its shift is given, from a reference in the same supercell. Our own code aligns each cell with the perfect one by its far atoms' core levels, and takes out the potential of a charged defect's images, as Kumagai and Oba's point charges (Phys. Rev. B 89, 195205) in the crystal's calculated static permittivity. Bader charges are from critic2, with the smooth valence density summed in the whole density's basins, so they can differ from all-electron ones. The warm-ups start from neutral atoms' density, which in a charged cell draws a harmless warning from VASP's mixer (BRMIX).", "definitions": "A positive shift is to a higher binding energy. It's that between two peaks of one sample, with one Fermi level, in the limit of few defects. A defect that moves the Fermi level also moves all the peaks together, which isn't counted. A charged defect's own potential is counted, with no screening by free carriers or by a nearby defect of the other sign. The initial-state part is from the Kohn–Sham core level in the ground state, and the screening part is the rest, which is negative where the electrons screen the hole better than at the reference. The final state is the one that an SCF with a closed shell reached, and there are no satellites, widths or intensities. Few atoms lie beside a dilute defect, so a shift doesn't show that its peak could be seen. A small v is a vacancy.", "lab_check": "This method missed its lab check, whose mark was a mean miss of 25%. On 36 shifts of a host's atom with one or two known bonds changed, r²SCAN's mean miss was 0.63 eV, or 56% of the measured shifts' mean size (59% in HSE06 and 52% in PBEsol). Of the 34 that were measured at 0.3 eV or more, it gave 33 the right sign and 1 almost no shift, but it gave the smaller shift of Si–H in silicon the wrong sign. All are lines of O, C, Si, Ge or As, so no metal's line was checked, and none was measured at a lone defect in a bulk crystal. They are of the same bond at a surface, at an interface or in a film, where its strain, screening and charge differ. Our shift was too large in 13 of the 14 where our defect was charged (mostly O–H), and too small in 15 of the 22 where it was neutral. On 6 shifts between two forms of a guest, mostly in heavily doped or implanted samples, r²SCAN's mean miss was 2.55 eV (89%), with every sign right. Most of that miss is from two shifts in SiO₂ between forms of opposite charge, which it made about 2.5 times too large.", "known_error": "In our tests in r²SCAN, a cell about twice as large moved 35 shifts at 16 charged defects by a mean 0.02 eV (1.5% of their mean size) and at most 0.08, and 12 shifts at 6 neutral ones by a mean 0.04 eV (6%) and at most 0.15, at a deep defect in silicon. A cutoff of 600 eV with harder PAW files for the light elements moved 20 shifts by a mean 0.01 eV (0.7%). Like atoms' core levels in the perfect cells differ by up to 0.04 eV, and mostly by under 0.01, so a shift of under 0.1 eV means little. Searching 47 defects again, with three times the random moves, found a state that was over 0.1 eV lower at 5 of their 154 stable charges (3%), all in oxides.", "notes": ["Au's PAW file holds its 5s and 5p shells frozen. It wasn't tested, but in our tests on gas molecules such files made W's and Pt's 4f shifts 31 and 4% larger than all-electron ΔSCF's in PySCF."], "lines": [{"line": "Au 4f", "atom": "Au1", "which": "the defect's own Au", "neighbours_in_r²SCAN": "6 O at 1.99 to 2.03 Å", "Bader_charge_in_r²SCAN_e": 1.65, "against": "the line of Au_Ga(-2) in the same crystal", "no_value": {"r²SCAN": "With the core hole, the far atoms feel about half of the usual charge or less, by a rough test of ours. So unless a filled defect level is only polarised, the valence band may have given the defect much of an electron, leaving a hole spread over the cell, whose energy this cell can't give."}}, {"line": "O 1s", "atom": "O5", "which": "the O whose bonds the defect changes most, or one of several such, which is on or near a site of its own, 2.0 Å from the nearest part of the defect", "neighbours_in_r²SCAN": "2 Ga at 1.89 to 2.01 Å and 1 Au at 2.00 Å", "Bader_charge_in_r²SCAN_e": -1.04, "against": "the line of O on the same kind of site in the perfect crystal", "note": "With the hole the lowest empty level lies only 0.13 eV in r²SCAN above the highest filled one, at this k-point, and the far atoms feel only part of the charge that they do of a hole in the perfect crystal (53% in r²SCAN and 68% in HSE06). So some charge may have fallen towards that hole, or another final state may lie close by, and this shift is less sure.", "shift_eV": {"r²SCAN": 1.35, "HSE06": 1.52}, "shift_from_the_mean_line_of_all_its_sites_eV": {"r²SCAN": 1.12, "HSE06": 1.29}, "no_value": {"PBEsol": "With the core hole, the far atoms feel about half of the usual charge or less, by a rough test of ours. So unless a filled defect level is only polarised, the valence band may have given the defect much of an electron, leaving a hole spread over the cell, whose energy this cell can't give."}, "agreement_between_methods": "The two methods agree on the sign. They span 0.17 eV, or 12% of their mean size.", "parts_in_r²SCAN_eV": {"initial_state": 2.07, "screening": -0.72}, "alignment_and_images_included_in_r²SCAN_eV": 0.63, "reference_sites_in_r²SCAN": [{"share": 0.33, "neighbours": "4 Ga at 1.87 to 2.08 Å", "Bader_charge_e": -1.31, "shift_from_the_mean_eV": 0.1}, {"share": 0.33, "neighbours": "3 Ga at 1.84 to 1.94 Å", "Bader_charge_e": -1.3, "shift_from_the_mean_eV": 0.12}, {"is_this_atom's": true, "share": 0.33, "neighbours": "3 Ga at 1.84 to 1.94 Å", "Bader_charge_e": -1.3, "shift_from_the_mean_eV": -0.22}]}, {"line": "Ga 2p", "atom": "Ga11", "which": "of the Ga at and around the defect, the one with the largest initial-state shift, which is on or near a site of its own, 3.2 Å from the nearest part of the defect", "neighbours_in_r²SCAN": "6 O at 1.90 to 2.17 Å", "Bader_charge_in_r²SCAN_e": 1.99, "against": "the line of Ga on the same kind of site in the perfect crystal", "shift_eV": {"r²SCAN": 0.82, "HSE06": 0.86, "PBEsol": 0.78}, "shift_from_the_mean_line_of_all_its_sites_eV": {"r²SCAN": 0.77, "HSE06": 0.81, "PBEsol": 0.71}, "agreement_between_methods": "The three methods agree on the sign. They span 0.08 eV, or 10% of their mean size.", "parts_in_r²SCAN_eV": {"initial_state": 0.88, "screening": -0.06}, "alignment_and_images_included_in_r²SCAN_eV": 0.61, "reference_sites_in_r²SCAN": [{"share": 0.5, "neighbours": "4 O at 1.84 to 1.87 Å", "Bader_charge_e": 1.91, "shift_from_the_mean_eV": 0.04}, {"is_this_atom's": true, "share": 0.5, "neighbours": "6 O at 1.94 to 2.08 Å", "Bader_charge_e": 2.0, "shift_from_the_mean_eV": -0.04}]}], "structure_in_r²SCAN": {"shape": "One Au lies on a 6-fold site of Ga, with 6 O at 1.99 to 2.03 Å. The site of Ga that holds Au is of kind 2 of 2, which has 6 O at 1.94 to 2.07 Å in the perfect crystal.", "largest_force_eV_per_Å": 0.02, "nearest_and_most_shifted_atoms": {"columns": "atom, x, y and z (Å from the defect's middle), Bader charge (e), and initial-state shift (eV; Au 4f, Ga 2p and O 1s) from its own site in the perfect crystal, or for one of the defect's own atoms from its reference", "rows": ["Au1 0.000 0.000 0.000 +1.65 +7.44", "O2 -1.936 0.000 -0.458 -1.09 +1.79", "O3 1.912 0.002 0.580 -1.07 +2.03", "O4 0.351 1.541 -1.230 -1.04 +2.06", "O5 0.356 -1.540 -1.231 -1.04 +2.07", "O6 -0.166 -1.520 1.335 -1.09 +2.00", "O7 -0.169 1.521 1.337 -1.08 +1.99", "Ga8 -0.002 3.135 -0.059 +2.00 +0.84", "Ga9 0.007 -3.135 -0.061 +2.00 +0.84", "Ga10 1.789 1.564 2.072 +1.99 +0.87", "Ga11 1.791 -1.568 2.075 +1.99 +0.88", "O12 -2.484 0.005 2.282 -1.29 +0.79", "Ga13 3.307 -0.001 -0.761 +1.91 +0.78", "Ga14 -2.939 -1.572 -0.707 +1.92 +0.77", "Ga15 -2.942 1.573 -0.708 +1.92 +0.77", "Ga16 -0.122 -1.518 -3.064 +1.92 +0.85"]}, "references": {"Au_Ga(-2)": "One Au lies between the sites, with 4 O at 2.04 to 2.56 Å and 1 Ga at 2.64 Å. A 6-fold site of Ga is empty, 1.06 Å from the Au. The empty site of Ga is of kind 2 of 2, which has 6 O at 1.94 to 2.07 Å in the perfect crystal."}, "primitive_cell_Å": ["0.0000 3.0398 0.0000", "-1.3888 0.0000 5.6410", "6.1283 -1.5199 0.0022"], "supercell_matrix": [[-2, -2, -1], [-4, 1, 0], [1, -1, -2]], "nearest_image_Å": 12.6}, "run_times": ["r²SCAN relaxation in VASP, with core levels and a triplet's single point, 2 runs (170 atoms): 1,889 to 2,233 s each on 16 vCPUs (AMD EPYC).", "r²SCAN relaxation of the perfect cell in VASP, with core levels (170 atoms): 1,010 s on 16 vCPUs (AMD EPYC).", "r²SCAN single point in VASP, and its Bader charges in critic2, 3 runs (170 atoms): 541 to 781 s each on 16 vCPUs (AMD EPYC).", "r²SCAN single points without a core hole and with each, in VASP, from a semilocal warm-up, 4 runs (170 atoms): 835 to 3,946 s each on 16 vCPUs (AMD EPYC).", "HSE06 single point without a core hole, in VASP, from a semilocal warm-up, 2 runs (170 atoms): 2,408 to 3,241 s each on 16 vCPUs (AMD EPYC).", "HSE06 single point with a core hole, in VASP, from a semilocal warm-up, 7 runs (170 atoms): 2,048 to 3,617 s each on 16 vCPUs (AMD EPYC, Intel Xeon).", "PBEsol single points without a core hole and with each, in VASP, from a semilocal warm-up, 3 runs (170 atoms): 679 to 2,573 s each on 16 vCPUs (AMD EPYC, Intel Xeon).", "PBEsol single point without a core hole, in VASP, from a semilocal warm-up (170 atoms): 371 s on 16 vCPUs (AMD EPYC)."]}